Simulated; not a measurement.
{"formula": "Ca3As4", "space_group": "Fdd2", "property": "surface energy and band edges", "of": {"face": "(1 0 0)", "termination": "As, with As at 0.08 Å and 3 Ca at 1.27 Å beneath it as cut"}, "method": {"name": "r²SCAN+rVV10 on a slab", "program": "dft"}, "notes": ["The cut breaks 16.7 Ca–As (3.00 to 3.09 Å) and 4.2 As–As (2.46 Å) bonds per nm², for the two new faces together.", "The slab is bare and stoichiometric. A learned potential (PET-OMat) chose its cut and starting positions, from which r²SCAN+rVV10 relaxed it, with its middle held."], "caution": "Some of these results are doubtful; see the notes after them.", "structure": {"cell": {"a": 14.242, "b": 16.889, "c": 5.686}, "sites": [["Ca", "8a", 0, 0, 0], ["Ca", "16b", 0.0045, 0.1669, 0.4563], ["As", "16b", 0.0831, 0.3312, 0.4636], ["As", "16b", 0.0889, 0.4949, 0.0034]], "relaxed_in": "r²SCAN+rVV10", "starting_structure": "a calculated one, made by putting other elements into a structure from the Materials Project or the Crystallography Open Database and relaxing it with the learned potential PET-OMat", "slab": {"atoms": 28, "thickness_A": 14.2, "surface_cell": {"a": 5.69, "b": 8.91, "gamma": 108.6}}}, "values": {"surface_energy_J_per_m2": null, "ionisation_energy_eV": null, "electron_affinity_eV": null}, "ground_state": {"method": "r²SCAN+rVV10", "program": "dft", "energy_above_hull_meV_per_atom": 3, "magnetic_order": "none"}, "notes_on_the_results": {"notes": ["More than 3.5 Å below the face, neighbouring atoms move 0.5 Å against each other as the slab relaxes, so it may no longer be a piece of this crystal. So its figures are unreliable, and none is given as a value.", "The remaining notes are on the crystal's structure and ground state.", "At its size, the gap in r²SCAN+rVV10 is typically 20 to 40% too narrow, by our tests, and can be under half the real one."], "on_the_method": {"known_error": "None applies, since it gives no value."}}, "run_times": {"this_property": ["The learned potential PET-OMat, first guess at the structure, which DFT may not use (14 atoms): 9 s on 4 vCPUs (AMD EPYC).", "The learned potential PET-OMat, screening and relaxations of candidate slabs, 3 runs (at most 128 atoms): from 85 s (1 face) to 6.9 min (16 faces) on 16 vCPUs (Intel Xeon), summing to 9.9 min.", "r²SCAN+rVV10 relaxation in a fixed cell, 10 runs (cell with vacuum): from 30 s (28 atoms, 12 k-points, 6 steps) to 7.0 min (84 atoms, 15 k-points, 12 steps) on 16 vCPUs (AMD EPYC), summing to 27 min.", "r²SCAN+rVV10 single point, 19 runs: from 19 s (14 atoms, 130 k-points) to 5.8 min (84 atoms, 30 k-points, cell with vacuum) on 16 vCPUs (AMD EPYC), summing to 47 min.", "r²SCAN+rVV10 single point (14 atoms, 100 k-points): 31 s on 4 vCPUs (AMD EPYC).", "r²SCAN+rVV10 single point with band energies, 3 runs (84 atoms, cell with vacuum): from 6.3 min (30 k-points, bands at 13 k-points) to 8.5 min (30 k-points, bands at 14 k-points) on 16 vCPUs (AMD EPYC), summing to 22 min.", "r²SCAN+rVV10 single point with band energies (14 atoms, 75 k-points, bands at 1 k-point): 15 s on 4 vCPUs (AMD EPYC).", "HSE06 single point with band energies (14 atoms, 75 k-points, bands at 4 k-points): 71 s on 16 vCPUs (AMD EPYC).", "HSE06 single point, 3 runs (56 atoms, cell with vacuum): from 7.3 min (4 k-points) to 9.6 min (6 k-points) on 16 vCPUs, summing to 24 min.", "Together these used 35 vCPU-hours.", "These runs were for 5 cuts of its faces together."]}}